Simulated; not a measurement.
{"formula": "NbRuPd2", "space_group": "Pmma", "property": "optical response and colour of a metal", "method": {"name": "r²SCAN", "program": "dft", "known_error": "In our tests on 21 metals, its reflectance near 633 nm missed the measured one by 4 percentage points in the median, but by 19 to 28 in copper, TiN and AuAl₂, and in an earlier test by 38 in VN."}, "notes": ["The spectrum is that of independent particles, without local fields or spin–orbit coupling. The free electrons' damping isn't calculated, but taken as 0.1 eV. The transitions between bands are smeared by 0.1 eV, and their lifetimes, which would smooth peaks and dips, are left out.", "A reflectance is a flat surface's at normal incidence, and the colour is that of its mirror reflection in daylight. They and ε are means over polarisations. The film is free-standing and has that mean ε, and the sunlight is AM1.5G. The sphere is far smaller than the wavelength, and a value for a range is a mean over photon energy.", "The lowest plasmon is taken as the first energy at which ε₁ rises through zero with an ε₂ under 2, or under 5 if that zero is sharp. The strongest peak of energy loss can lie far higher. Over 8 eV ε₁ often grazes zero, so the plasmon can be many eV wide, and another zero could have counted. Its energy hasn't been tested against measurement."], "values": {"unscreened_plasma_energy_of_free_electrons_eV": 4.33, "least_unscreened_plasma_energy_over_polarisations_eV": 3.28, "polarisation_of_plasmon_and_onset": "along b", "lowest_plasmon_eV": 9.76, "interband_onset_eV": null, "reflectance_percent": {"450 nm": 63, "550 nm": 65, "633 nm": 63, "650 nm": 63}, "permittivity_at_633_nm": {"ε1": 2.9, "ε2": 40}, "interband_ε2": {"0.5 eV": 79, "0.75 eV": 65, "1 eV": 56, "1.25 eV": 49, "1.5 eV": 40, "2 eV": 40, "3 eV": 28, "5 eV": 9.3}, "colour_CIELAB": {"L*": 84, "a*": 0, "b*": 1, "C*": 1}, "sunlight_absorbed_by_an_opaque_piece_percent": 34, "daylight_through_a_10_nm_film_percent": 10, "width_of_hyperbolic_range_eV": 0.0, "absorption_of_a_small_sphere_in_water_um2_per_um3": {"400 to 700 nm": 8.0, "700 to 1350 nm": 3.1}, "mean_interband_ε2_from_800_to_2500_nm": 57}, "structure": {"cell": {"a": 3.907, "b": 3.774, "c": 8.217}, "sites": [["Nb", "2e", 0.25, 0, 0.1386], ["Ru", "2f", 0.25, 0.5, 0.8731], ["Pd", "2e", 0.25, 0, 0.6319], ["Pd", "2f", 0.25, 0.5, 0.3742]], "relaxed_in": "r²SCAN", "starting_structure": "a calculated one from the Alexandria database"}, "ground_state": {"method": "r²SCAN", "program": "dft", "energy_above_hull_meV_per_atom": 76, "magnetic_order": "none"}, "notes_on_the_results": {"notes": ["The free electrons' plasma energy is 4.33 eV (4.6 along a, 4.9 along b and 3.3 along c). The plasmon is given for light polarised along b, where the crystal conducts best. That polarisation's ε₁ first rises through zero at 1.23 eV, but with an ε₂ of 44 that is too damped to count as a plasmon. The lowest zero that is sharp, or has little loss, is the plasmon at 9.76 eV.", "For light polarised along b, the ε₂ of the transitions between bands is already over 1 at 0.3 eV, the lowest energy that is looked at, so no onset is given. A clear window, in which it stays under 1 just above the plasmon, is looked for only where the plasmon lies under 5 eV.", "At 633 nm, by axis, ε is 6.2 + 42i along a, −1.8 + 36i along b and 4.3 + 42i along c.", "The absorption of a small sphere of it in water has no strong, clear peak between 0.5 and 5 eV, but rises to 50 μm² per μm³ by 5 eV. The sphere's plasmon needs ε₁ near −3.5 and a small ε₂.", "From 0.36 eV to 1.56 eV, ε₁ is negative for one polarisation and positive for another, and that is the widest of several such stretches. But to count as hyperbolic it has to be larger in size than ε₂ in both, and no such range is 0.05 eV wide. Within that stretch it comes nearest at 0.73 eV, where ε is −3.8 + 75i along a, −16 + 64i along b and 17 + 71i along c."]}, "run_times": {"this_property": ["r²SCAN single point with independent-particle optics (8 atoms, 504 k-points, 252-point k-mesh for the optics, 145 bands, k·p interpolation between the k-points): 3.8 min on 4 vCPUs (Intel Xeon)."]}}